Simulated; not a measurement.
{"formula": "Sr3Co2O5Cl2", "space_group": "Imm2", "property": "phonon spectrum", "method": {"name": "harmonic phonons by finite displacements in r²SCAN+U", "program": "The DFT code for the forces and phonopy 4.13 for the interpolation, with our own scripts for the force constants and sums", "known_error": "In our tests of r²SCAN on magnetic insulators, mostly with a U, the highest optical frequency at Γ, without any longitudinal shift, was typically 1% from the measured one and at worst 35% (17 crystals), and the entropy, which lacks the spins' part, up to 22% too low (4)."}, "notes": ["The force constants are from frozen waves at 8 distinct wavevectors, on a superlattice that is at least 7 Å across.", "Its magnetic state has less symmetry than its space group, as has any distortion that comes with it, which can split modes, and where it makes two kinds of one named point, the softer is listed.", "The LO–TO splitting is from Born charges and ε∞ found by perturbation theory with PBEsol+U, on the crystal as relaxed in PBEsol+U, with a U of 3.32 eV on Co, so the longitudinal modes and the highest frequency are less sure than the rest.", "The optical frequencies at Γ are without the shift of the longitudinal modes.", "On a superlattice under 10 Å across the displacements may be off by 5% or more, since it has few of the long waves on which they rest.", "The sums over the modes are given whether or not the crystal survives to each temperature, and leave out anharmonicity, thermal expansion and the spins' part.", "An instability between the calculated wavevectors could be missed, as could a weak one to a uniform strain.", "The Debye temperature is that of a Debye spectrum with the same mean frequency, and can lie far from the usual one, which rests on the sound waves.", "The dispersion's lines are in the reciprocal axes of the conventional cell, and run from Γ up to the wave that doubles the primitive cell. A point with * is interpolated, which is least sure for the lowest branches, and can make a real mode imaginary. At ζ = 0 the longitudinal modes have their shift for that direction. On a superlattice under 10 Å across, a low mode with * can be off by half or more, as one was in our test of HfVGe. The moments make some equivalent directions unlike. Each line is only one of those, and its indices don't say which.", "Wavevectors q are in the reciprocal axes of the conventional cell. After ≡ comes the shortest equivalent one.", "The remaining notes are on the crystal's structure and ground state.", "In our tests on oxides, the gap in r²SCAN with a U missed measured ones by 0.5 eV on average, and was about as often too wide as too narrow.", "r²SCAN+U can choose the wrong magnetic order, or give one to a crystal that really has none.", "With a U, an order of the d orbitals can distort a crystal far more than it really does."], "caution": "Some of these results are doubtful; see the notes after them.", "structure": {"cell": {"a": 4.075, "b": 23.987, "c": 3.76}, "sites": [["Sr", "2a", 0, 0, 0], ["Sr", "4d", 0, 0.1552, 0.0044], ["Co", "4d", 0, 0.4218, 0.0071], ["O", "2b", 0, 0.5, 0.973], ["O", "4d", 0, 0.0847, 0.5039], ["O", "4d", 0, 0.4076, 0.4985], ["Cl", "4d", 0, 0.2961, 0.0031]], "relaxed_in": "r²SCAN+U (U = 2.3 eV on Co)", "starting_structure": "a measured one from the Crystallography Open Database"}, "values": {"has_imaginary_modes": false, "highest_frequency_cm-1": 729, "optical_frequencies_at_gamma_cm-1": [63, 70, 84, 87, 109, 109, 141, 143, 150, 163, 169, 172, 177, 185, 186, 189, 199, 210, 218, 261, 262, 269, 270, 275, 300, 300, 372, 452, 477, 482, 534, 542, 714], "highest_longitudinal_frequency_at_gamma_cm-1": 722, "frequencies_at_zone_boundary_cm-1": {"q = (0, 0, 1) ≡ (0, 1, 0)": [31, 33, 38, 50, 52, 88, 91, 92, 135, 147, 150, 156, 161, 163, 178, 180, 189, 190, 197, 209, 213, 218, 261, 262, 269, 270, 276, 301, 301, 434, 452, 477, 482, 534, 542, 729], "q = (0, 1/2, 1/2)": [61, 80, 83, 86, 106, 117, 132, 133, 133, 147, 159, 163, 169, 172, 178, 182, 184, 199, 208, 222, 228, 234, 296, 305, 322, 343, 344, 346, 363, 401, 417, 427, 429, 461, 591, 689], "q = (1/2, 1/2, 0)": [75, 78, 87, 90, 105, 109, 124, 124, 135, 136, 148, 158, 164, 168, 170, 173, 190, 195, 214, 220, 249, 254, 260, 289, 303, 324, 331, 356, 371, 409, 425, 447, 508, 522, 530, 692], "q = (1/2, 0, 1/2)": [79, 82, 92, 110, 122, 127, 130, 132, 132, 137, 146, 147, 151, 152, 183, 188, 189, 197, 203, 207, 248, 253, 269, 277, 282, 300, 319, 338, 339, 351, 368, 449, 458, 506, 615, 695]}, "dispersion_cm-1": {"(ζ, 0, 0)": {"ζ = 0": [0, 0, 0, 63, 70, 84, 95, 109, 109, 141, 143, 151, 163, 169, 172, 177, 186, 189, 189, 199, 210, 235, 261, 262, 270, 275, 300, 301, 372, 394, 452, 477, 524, 534, 542, 714], "ζ = 1/2*": [74, 79, 86, 94, 102, 109, 123, 124, 135, 136, 148, 158, 164, 169, 169, 178, 181, 201, 212, 220, 249, 254, 260, 289, 303, 324, 331, 355, 371, 409, 425, 447, 508, 522, 530, 692], "ζ = 1": [31, 33, 38, 50, 52, 88, 91, 92, 135, 147, 150, 156, 161, 163, 178, 180, 189, 190, 197, 209, 213, 218, 261, 262, 269, 270, 276, 301, 301, 434, 452, 477, 482, 534, 542, 729]}, "(0, ζ, 0)": {"ζ = 0": [0, 0, 0, 64, 70, 84, 87, 109, 134, 143, 146, 150, 163, 169, 172, 185, 186, 189, 199, 210, 214, 218, 261, 262, 269, 270, 275, 301, 301, 422, 452, 477, 482, 534, 542, 722], "ζ = 1/2*": [19, 20, 25, 58, 62, 86, 90, 100, 135, 144, 150, 152, 162, 166, 175, 183, 187, 189, 198, 209, 214, 218, 261, 262, 269, 270, 275, 301, 301, 428, 452, 477, 482, 534, 542, 726], "ζ = 1": [31, 33, 38, 50, 52, 88, 91, 92, 135, 147, 150, 156, 161, 163, 178, 180, 189, 190, 197, 209, 213, 218, 261, 262, 269, 270, 276, 301, 301, 434, 452, 477, 482, 534, 542, 729]}, "(0, 0, ζ)": {"ζ = 0": [0, 0, 0, 63, 70, 87, 87, 109, 109, 141, 144, 150, 163, 169, 177, 179, 185, 189, 198, 199, 213, 218, 261, 262, 269, 271, 282, 300, 372, 372, 454, 477, 482, 534, 626, 714], "ζ = 1/2*": [61, 80, 83, 86, 106, 117, 132, 133, 134, 147, 159, 163, 169, 172, 178, 182, 185, 199, 207, 222, 228, 233, 295, 305, 322, 343, 344, 346, 363, 401, 417, 427, 429, 461, 591, 689], "ζ = 1": [31, 33, 38, 50, 52, 88, 91, 92, 135, 147, 150, 156, 161, 163, 178, 180, 189, 190, 197, 209, 213, 218, 261, 262, 269, 270, 276, 301, 301, 434, 452, 477, 482, 534, 542, 729]}}, "density_of_states": {"bin_width_cm-1": 40, "percent_of_modes": [0, 6, 13, 13, 17, 9, 8, 7, 5, 5, 4, 3, 2, 2, 1, 2, 0, 3, 0]}, "mean_frequency_cm-1": 250, "mean_frequency_by_element_cm-1": {"Sr": 131, "Co": 235, "O": 361, "Cl": 164}, "debye_temperature_of_the_mean_frequency_K": 479, "widest_gap_cm-1": 60, "branch_groups": [{"branches": 35, "range_cm-1": [0, 629], "kinetic_energy_percent": {"O": 40, "Sr": 26, "Cl": 17, "Co": 17}}, {"branches": 1, "range_cm-1": [689, 729], "kinetic_energy_percent": {"O": 95}}], "zero_point_energy_meV_per_atom": 46.4, "vibrational_free_energy_meV_per_atom": {"50 K": 46, "100 K": 44, "200 K": 30, "298 K": 7, "600 K": -105, "1000 K": -310}, "vibrational_entropy_J_per_K_mol_atoms": {"50 K": 2.1, "100 K": 7.8, "200 K": 18.6, "298 K": 26.7, "600 K": 42.8, "1000 K": 55.2}, "isochoric_heat_capacity_J_per_K_mol_atoms": {"50 K": 4.8, "100 K": 11.8, "200 K": 18.9, "298 K": 21.6, "600 K": 24.0, "1000 K": 24.6}, "isochoric_specific_heat_at_298_K_J_per_g_K": 0.488, "mean_on_site_force_constant_N_per_m": {"Sr": 106, "Co": 235, "O": 146, "Cl": 60}, "rms_displacement_along_one_axis_at_298_K_Å": {"Sr": 0.092, "Co": 0.078, "O": 0.099, "Cl": 0.104}, "rms_displacement_along_one_axis_at_0_K_Å": {"Sr": 0.042, "Co": 0.04, "O": 0.061, "Cl": 0.056}, "rms_displacement_by_axis_at_298_K_Å": {"Sr": {"a": 0.088, "b": 0.101, "c": 0.087}, "Co": {"a": 0.072, "b": 0.086, "c": 0.076}, "O": {"a": 0.091, "b": 0.105, "c": 0.099}, "Cl": {"a": 0.099, "b": 0.114, "c": 0.098}}}, "ground_state": {"method": "r²SCAN+U", "program": "dft", "energy_above_hull_meV_per_atom": 16, "magnetic_order": "antiferromagnetic"}, "notes_on_the_results": {"notes": ["The zone's boundary is listed only where a wave doubles the cell. The softest mode there has 53% of its kinetic energy on Sr, 25% on Co and 16% on O, and moves the atoms mostly along c. Sr moves furthest.", "The forces are those of its calculated antiferromagnetic order at 0 K.", "Its d or f orbitals are ordered, and how its modes split depends on which of their states the search found.", "The remaining notes are on the crystal's structure and ground state.", "The crystal's relaxation began in space group I4/mmm with 12 atoms in the primitive cell, and didn't keep that symmetry."]}, "run_times": {"this_property": ["r²SCAN+U single point, 325 runs (spin-polarised): from 17 s (24 atoms, 72 k-points) to 91 s (48 atoms, 36 k-points) on 16 vCPUs (AMD EPYC), summing to 4.9 h.", "PBEsol+U single point, 3 runs (24 atoms, spin-polarised): from 15 s (32 k-points) to 32 s (120 k-points) on 16 vCPUs (AMD EPYC), summing to 62 s.", "PBEsol+U single point, 2 runs (24 atoms, 15 k-points, spin-polarised, light settings): 17 to 18 s each on 4 vCPUs (AMD EPYC).", "PBEsol+U search for the lowest filling of the orbitals, 2 runs (24 atoms, 9 k-points, spin-polarised, light settings): 13 to 59 s each on 4 vCPUs (AMD EPYC).", "PBEsol+U relaxation, 2 runs (24 atoms, spin-polarised): 35 s (100 k-points, 2 steps) and 43 s (60 k-points, 9 steps) on 16 vCPUs (AMD EPYC).", "PBEsol+U single point with band energies, 4 runs (24 atoms, 100 k-points, spin-polarised): from 31 s (bands at 17 k-points) to 81 s (bands at 141 k-points) on 16 vCPUs (AMD EPYC), summing to 3.9 min.", "PBEsol+U DFPT permittivity and Born charges with their ground state (24 atoms, 72 k-points, further k-points of its own for the field's response, spin-polarised): 5.3 min on 16 vCPUs (AMD EPYC).", "phonopy, phonon spectrum and thermal properties from given force constants (12 atoms): 4 s on 4 vCPUs (AMD EPYC).", "phonopy, phonon density of states from given force constants (12 atoms): 2 s on 4 vCPUs (AMD EPYC).", "phonopy, phonon dispersion from given force constants (12 atoms): 1 s on 4 vCPUs (AMD EPYC).", "Together these used 81 vCPU-hours."]}}